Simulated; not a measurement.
{"formula": "KNaIrCl6", "space_group": "P-31c", "property": "refractive index and optical absorption", "method": {"name": "r²SCAN+rVV10 by independent particles, moved to HSE06's gap, without excitons, local fields, phonons or spin–orbit coupling", "program": "dft", "known_error": "We have no test on magnets, and in our tests on 54 other crystals with direct gaps over 1.2 eV, it missed the refractive index measured below the gap by 3% on average."}, "notes": ["Spin–orbit coupling, which is left out, may change the gap and this spectrum.", "The onsets share the error of HSE06's gap. In our one test on a magnet of a 4d or 5d metal HSE06's gap was about 2 eV wider than the measured one, and in 44 magnetic insulators of 3d metals it missed by 0.7 eV on average.", "The remaining notes are on the crystal's structure and ground state.", "Without a U, the gap in r²SCAN+rVV10 of a compound with moments on an open d shell can be several times too narrow.", "The magnetic orders were compared without spin–orbit coupling, which is strong on Ir, and can change which is lowest.", "r²SCAN+rVV10 can choose the wrong magnetic order, or give one to a crystal that really has none."], "caution": "Some of these results are doubtful; see the notes after them.", "structure": {"cell": {"a": 6.801, "c": 12.285}, "sites": [["K", "2b", 0, 0, 0], ["Na", "2c", "1/3", "2/3", 0.25], ["Ir", "2d", "2/3", "1/3", 0.25], ["Cl", "12i", 0.0489, 0.3916, 0.6408]], "relaxed_in": "r²SCAN+rVV10", "starting_structure": "a calculated one from the Alexandria database"}, "values": {"refractive_index_at_long_wavelengths": 1.96, "electronic_permittivity": 3.86, "refractive_index_at_589_nm": 1.81, "refractive_index_at_589_nm_by_polarisation": {"across c": 1.81, "along c": 1.8}, "birefringence_at_long_wavelengths": 0.058, "birefringence_at_589_nm": 0.078, "abbe_number": null, "onset_of_direct_absorption_at_1_per_μm_eV": 1.44, "onset_above_band_gap_eV": 0.06, "onset_of_direct_absorption_at_10_per_μm_eV": 1.51, "direct_absorption_at_589_nm_per_μm": 0, "efficiency_of_an_ideal_solar_cell_0.5_μm_thick_by_direct_absorption_percent": 24.9}, "ground_state": {"method": "r²SCAN+rVV10", "program": "dft", "energy_above_hull_meV_per_atom": 63, "magnetic_order": "antiferromagnetic", "kind_of_order_is_decided_in_this_method": false}, "notes_on_the_results": {"notes": ["Every transition is moved up by 1.14 eV, which makes the least direct gap 1.42 eV, as in HSE06. The band gap in HSE06 is 1.38 eV, and without phonons nothing is absorbed between the two.", "The transition across r²SCAN+rVV10's least direct gap is forbidden or nearly so: its Kane energy 2|p|²/m is under 0.01 eV. No transition at that point up to 3.0 eV higher has a mean Kane energy of 1 eV. But absorption is strong just above that gap, so the transition across the least direct gap doesn't describe the edge.", "The polarisations' onsets lie close together: their spread, from where one reaches 1 per μm to where all do, is 0.05 eV.", "Up to 8 eV, the mean ε₂, smoothed by 0.1 eV, has 5 peaks, of which the lowest in energy and the most prominent are 2.9 at 1.6 eV, 2.4 at 3.1 eV, 4.7 at 5.6 eV and 10 at 7.3 eV.", "The mean index rises by 0.6677 from 656 to 486 nm, for an Abbe number of 1.2, which doesn't count, since the crystal absorbs at or near those wavelengths.", "Sunlight (AM1.5G) offers 33.8 mA/cm² above the band gap of 1.38 eV, of which a film 500 nm thick on a mirror, with no reflection at its front, absorbs 25.2. With only the radiative loss of a perfect absorber with that gap, a film's efficiency would be 24.9%. That is as uncertain as the absorption near the edge.", "The shift exceeds the gap that it corrects, so the strength of the absorption near the edge is uncertain. Where that absorption is strong, the index is uncertain too, even at long wavelengths. In a magnet one shift for all transitions is crude, and those within an ion's own shell, which colour many such crystals, are missing. If p, d or f levels of Ir form a band edge, spin–orbit coupling mixes them, which can brighten a weak or forbidden transition, though not one that parity forbids.", "The order of its spins splits polarisations that the given structure makes alike, so the spread of the onsets is unsure, and the birefringence may owe something to that order.", "The remaining notes are on the crystal's structure and ground state.", "The magnetic order is undecided, since the lowest states are too close to rank with confidence.", "The gap depends on the order: in r²SCAN+rVV10 and on the same k-points, another state, with a net moment of 1.0 μB per formula unit, has no gap.", "The ground state's band edges weren't searched for again with spin–orbit coupling, so its gap with that may be too wide.", "Spin–orbit coupling takes the ground state's largest spin moment from 0.54 to 0.27 μB."]}, "run_times": {"this_property": ["HSE06 single point with band energies (36 atoms, 9 k-points, bands at 9 k-points, spin-polarised): 4.5 min on 32 vCPUs (Intel Xeon).", "r²SCAN+rVV10 single point with independent-particle optics (36 atoms, 128 k-points, 349 bands, k·p interpolation between the k-points, spin-polarised): 12 min on 16 vCPUs (Intel Xeon).", "r²SCAN+rVV10 single point with independent-particle optics (36 atoms, 128 k-points, 1 k-point for the optics, 66 empty bands, spin-polarised): 9.4 min on 16 vCPUs (Intel Xeon).", "Together these used 8.0 vCPU-hours."]}}